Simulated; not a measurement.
{"material": "amorphous La₀.₆Ta₀.₄O₁.₉ on GaAs", "family": "amorphous insulators on silicon, germanium and other cubic channels", "design": {"channel": "GaAs", "host": "La", "guest": "Ta", "share": 0.4, "nitrogen": 0}, "what": "one cell of amorphous La₀.₆Ta₀.₄O₁.₉", "formula": "La19Ta13O61", "method": "Quenched from the melt with the learned potential PET-MAD, which also gave the vibrations, and relaxed with its cell in r²SCAN (our DFT code). The gap with vibrations is from one snapshot, so its difference from the gap at rest is noisy. A gap is at Γ. It passes over one filled level for every 20 anions, and up to as many empty ones that are spread over fewer than ten atoms. The optical permittivity is from r²SCAN in VASP.", "check_against_measurements": {"summary": "This method failed its check, against internal photoemission from one group on 12 channels and photoemission from seven groups on silicon. Between channels, a change in the insulator's conduction edge over the channel's valence edge was 0.68 eV off (root mean square), where 0.5 was allowed and predicting no change gives 0.70. A change of insulator was 0.69 eV off for electrons, against 0.64, and 0.87 for holes, against 0.92. Without silica, both were about twice as far off as predicting no change. Against internal photoemission, the conduction edges of insulators other than silica lay 0.5 eV too low on silicon, on average, and 0.5 eV too high on germanium. Barriers for holes were 0.7 eV too high on average, and Al₂O₃'s and HfO₂'s on silicon 0.9 to 2.3 eV too high. Nine of the alloy channels weren't compared, SiGe among them. The channel's gap, which the barrier for electrons subtracts, is unchecked, as are the density, the permittivity and the bonds.", "properties": {}}, "caveats": ["By our own rule, a cell is partly crystallised if its cations' strongest Bragg peak is over half a perfect crystal's. Glassy ones have 0.15 to 0.4 of it, and some lie between.", "The hybrid's gaps of these glasses can miss those of real films by about 2 eV either way. Silica's is 9.9 eV against a measured 8.9 (Afanas'ev and Stesmans, 2000)."], "quench_ps": 14.4, "partly_crystallised": false, "density_g_cm3": 7.15, "optical_permittivity_zz": 4.19, "gap_ev": {"r2scan": 4.404, "hse06": 5.519, "dielectric_dependent_pbe0": 6.179, "dielectric_dependent_pbe0_with_vibrations": 5.593}, "cations": {"La": {"anions_around": 7.368, "median_bond_angstrom": 2.525}, "Ta": {"anions_around": 5.846, "median_bond_angstrom": 1.96}}, "largest_force_left_ev_angstrom": 0.038, "structure_from_learned_potential": {"lattice_angstrom": [[11.155, 0.0, 0.0], [0.0, 11.155, 0.0], [0.0, 0.0, 11.155]], "sites_fractional": [["O", 0.7686, 0.4995, 0.368], ["La", 0.6309, 0.7789, 0.1989], ["O", 0.8281, 0.2443, 0.5836], ["O", 0.2283, 0.9457, 0.7951], ["O", 0.7792, 0.8921, 0.8056], ["O", 0.1245, 0.9115, 0.4102], ["O", 0.3357, 0.1819, 0.7095], ["O", 0.2065, 0.2488, 0.077], ["La", 0.7697, 0.1169, 0.2054], ["Ta", 0.4981, 0.0068, 0.3709], ["La", 0.6192, 0.4953, 0.6412], ["Ta", 0.4526, 0.6526, 0.4217], ["O", 0.5286, 0.1749, 0.4153], ["O", 0.8162, 0.019, 0.0309], ["O", 0.3986, 0.7221, 0.5902], ["La", 0.3645, 0.2804, 0.5359], ["Ta", 0.0246, 0.1715, 0.5671], ["La", 0.4902, 0.5493, 0.9261], ["O", 0.8448, 0.4979, 0.5745], ["O", 0.6359, 0.6589, 0.512], ["O", 0.0225, 0.3514, 0.5323], ["O", 0.4296, 0.5208, 0.7228], ["O", 0.197, 0.4984, 0.635], ["La", 0.1386, 0.7819, 0.2472], ["O", 0.9476, 0.9043, 0.2143], ["Ta", 0.6757, 0.169, 0.5316], ["Ta", 0.7327, 0.3717, 0.9736], ["La", 0.9183, 0.9236, 0.4275], ["O", 0.0426, 0.6513, 0.0897], ["O", 0.4448, 0.3259, 0.9062], ["O", 0.4596, 0.4862, 0.4657], ["O", 0.5893, 0.9894, 0.2247], ["La", 0.1918, 0.1461, 0.854], ["La", 0.999, 0.4423, 0.7439], ["O", 0.7825, 0.7635, 0.342], ["La", 0.5942, 0.4077, 0.2648], ["O", 0.9888, 0.1395, 0.1447], ["O", 0.3776, 0.1097, 0.9774], ["La", 0.6294, 0.8556, 0.6026], ["O", 0.0384, 0.2314, 0.7318], ["O", 0.532, 0.9289, 0.8321], ["O", 0.9649, 0.1369, 0.406], ["O", 0.7764, 0.305, 0.1359], ["Ta", 0.8273, 0.6494, 0.4575], ["Ta", 0.9087, 0.6634, 0.9882], ["O", 0.6192, 0.6998, 0.778], ["O", 0.5245, 0.7725, 0.0095], ["O", 0.1691, 0.7467, 0.6588], ["O", 0.6749, 0.4606, 0.8385], ["O", 0.6139, 0.4618, 0.0681], ["Ta", 0.6498, 0.818, 0.8868], ["O", 0.3463, 0.4623, 0.0581], ["Ta", 0.8655, 0.3705, 0.4415], ["La", 0.0026, 0.8439, 0.7586], ["O", 0.4687, 0.9862, 0.5479], ["O", 0.5735, 0.2812, 0.616], ["O", 0.6765, 0.2178, 0.9249], ["O", 0.9787, 0.8294, 0.9666], ["O", 0.2873, 0.651, 0.8657], ["O", 0.6809, 0.0748, 0.6729], ["O", 0.2915, 0.6628, 0.3751], ["La", 0.3334, 0.878, 0.9656], ["Ta", 0.2065, 0.5614, 0.0467], ["O", 0.3409, 0.0158, 0.3283], ["O", 0.4745, 0.2576, 0.1778], ["La", 0.2663, 0.9228, 0.5745], ["La", 0.1635, 0.1299, 0.2843], ["La", 0.1516, 0.4836, 0.3998], ["O", 0.9715, 0.3801, 0.3135], ["La", 0.9999, 0.3545, 0.1003], ["O", 0.0165, 0.0427, 0.8964], ["O", 0.8516, 0.5094, 0.0303], ["O", 0.5115, 0.8252, 0.3855], ["Ta", 0.9868, 0.9799, 0.0613], ["O", 0.7372, 0.2674, 0.3831], ["O", 0.1812, 0.1304, 0.5321], ["Ta", 0.3738, 0.2727, 0.0494], ["O", 0.9881, 0.6459, 0.4062], ["O", 0.8494, 0.7737, 0.5771], ["O", 0.9396, 0.6405, 0.8258], ["O", 0.966, 0.0198, 0.6275], ["O", 0.1607, 0.9551, 0.1038], ["La", 0.513, 0.1472, 0.8039], ["O", 0.1571, 0.4908, 0.1898], ["O", 0.2735, 0.7141, 0.0945], ["La", 0.8389, 0.1198, 0.8238], ["O", 0.5264, 0.6138, 0.2718], ["O", 0.7018, 0.0162, 0.4443], ["O", 0.1127, 0.4686, 0.9361], ["O", 0.7569, 0.7438, 0.0162], ["O", 0.8896, 0.323, 0.9023], ["Ta", 0.2903, 0.6253, 0.6954], ["O", 0.2435, 0.3029, 0.3695]]}, "structure_after_r2scan": {"lattice_angstrom": [[11.062, -0.142, 0.064], [-0.142, 11.212, -0.287], [0.064, -0.287, 11.183]], "sites_fractional": [["O", 0.7815, 0.4935, 0.3651], ["La", 0.6352, 0.7861, 0.194], ["O", 0.8336, 0.2414, 0.5805], ["O", 0.2288, 0.9456, 0.7927], ["O", 0.7751, 0.8995, 0.7882], ["O", 0.1077, 0.8934, 0.4239], ["O", 0.3288, 0.1986, 0.7272], ["O", 0.2038, 0.2555, 0.0858], ["La", 0.7002, 0.1254, 0.1379], ["Ta", 0.4923, 0.999, 0.3888], ["La", 0.6312, 0.5125, 0.6471], ["Ta", 0.4628, 0.6535, 0.4224], ["O", 0.5161, 0.1685, 0.4315], ["O", 0.7282, 0.9469, 0.0311], ["O", 0.4108, 0.7167, 0.6006], ["La", 0.3631, 0.3084, 0.5671], ["Ta", 0.039, 0.1721, 0.5646], ["La", 0.5029, 0.5606, 0.9295], ["O", 0.8516, 0.4985, 0.5712], ["O", 0.6502, 0.6631, 0.5087], ["O", 0.03, 0.3487, 0.5344], ["O", 0.4334, 0.511, 0.7242], ["O", 0.2134, 0.4883, 0.6292], ["La", 0.1284, 0.7596, 0.2645], ["O", 0.9667, 0.9004, 0.2067], ["Ta", 0.6698, 0.1758, 0.5317], ["Ta", 0.7353, 0.3776, 0.9752], ["La", 0.9036, 0.9399, 0.4144], ["O", 0.0447, 0.664, 0.0764], ["O", 0.4576, 0.3309, 0.9165], ["O", 0.4744, 0.4896, 0.4632], ["O", 0.5715, 0.9854, 0.2347], ["La", 0.1838, 0.1372, 0.8653], ["La", 0.0051, 0.4398, 0.7441], ["O", 0.7998, 0.7522, 0.3269], ["La", 0.6047, 0.4177, 0.2681], ["O", 0.9304, 0.1259, 0.1091], ["O", 0.3763, 0.1197, 0.9794], ["La", 0.6273, 0.8567, 0.6197], ["O", 0.0472, 0.2312, 0.733], ["O", 0.5306, 0.9326, 0.8409], ["O", 0.9893, 0.1378, 0.4001], ["O", 0.7723, 0.3196, 0.1385], ["Ta", 0.8358, 0.6509, 0.4483], ["Ta", 0.9058, 0.6589, 0.9793], ["O", 0.6239, 0.7053, 0.7864], ["O", 0.5207, 0.7776, 0.0121], ["O", 0.1708, 0.7301, 0.6663], ["O", 0.6824, 0.4552, 0.8385], ["O", 0.6186, 0.4714, 0.0689], ["Ta", 0.6575, 0.84, 0.9031], ["O", 0.3452, 0.4692, 0.062], ["Ta", 0.871, 0.366, 0.4432], ["La", 0.9872, 0.8393, 0.7466], ["O", 0.4592, 0.9776, 0.5633], ["O", 0.5762, 0.2923, 0.6235], ["O", 0.6811, 0.2098, 0.9394], ["O", 0.956, 0.8291, 0.9586], ["O", 0.2978, 0.655, 0.8696], ["O", 0.6731, 0.0864, 0.6745], ["O", 0.2981, 0.6622, 0.3848], ["La", 0.3369, 0.8764, 0.9613], ["Ta", 0.2079, 0.5688, 0.0456], ["O", 0.3323, 0.9947, 0.3421], ["O", 0.4884, 0.2585, 0.1706], ["La", 0.2583, 0.911, 0.5756], ["La", 0.184, 0.1325, 0.2941], ["La", 0.1604, 0.4804, 0.4006], ["O", 0.9812, 0.3685, 0.315], ["La", 0.9964, 0.3503, 0.1031], ["O", 0.9955, 0.0319, 0.8863], ["O", 0.8635, 0.5035, 0.0309], ["O", 0.5203, 0.822, 0.3959], ["Ta", 0.9915, 0.9742, 0.0579], ["O", 0.733, 0.2673, 0.3873], ["O", 0.1958, 0.1296, 0.5325], ["Ta", 0.3767, 0.2836, 0.053], ["O", 0.0001, 0.6325, 0.4019], ["O", 0.8613, 0.7821, 0.5648], ["O", 0.936, 0.6338, 0.8157], ["O", 0.9662, 0.0261, 0.6186], ["O", 0.1586, 0.9871, 0.0723], ["La", 0.5078, 0.1498, 0.8047], ["O", 0.1492, 0.5121, 0.1913], ["O", 0.271, 0.7251, 0.0996], ["La", 0.8443, 0.1304, 0.7991], ["O", 0.5327, 0.6168, 0.2699], ["O", 0.6894, 0.015, 0.4522], ["O", 0.1173, 0.4706, 0.9321], ["O", 0.7462, 0.7138, 0.008], ["O", 0.891, 0.3216, 0.8971], ["Ta", 0.3, 0.6231, 0.6984], ["O", 0.2584, 0.3035, 0.375]]}, "run_times": ["r²SCAN and HSE06 on the channel's crystal in our DFT code (8 atoms): 46 s on 16 vCPUs (Intel Xeon).", "melt, quench and vibrations of the glass with PET-MAD, 6 runs (93 atoms): 707 to 1,874 s each on 4 vCPUs (AMD EPYC, Intel Xeon).", "r²SCAN relaxation of the glass in our DFT code, 6 runs (93 atoms): 169 to 746 s each on 16 vCPUs (AMD EPYC, Intel Xeon).", "levels of the glass in our DFT code, once with HSE06 and twice with dielectric-dependent PBE0, 6 runs (93 atoms): 213 to 417 s each on 16 vCPUs (AMD EPYC, Intel Xeon).", "melt and quench of the insulator on the channel with PET-MAD, 10 runs (216 atoms): 436 to 1,145 s each on 16 vCPUs (AMD EPYC, Intel Xeon).", "r²SCAN relaxation of the stack in our DFT code, 10 runs (216 atoms): 222 to 1,142 s each on 16 vCPUs (AMD EPYC, Intel Xeon)."]}